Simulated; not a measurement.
{"formula": "AgTeCl", "space_group": "C2/m", "property": "Bader charges", "method": {"name": "r²SCAN+rVV10, with Bader's analysis of the density", "program": "our DFT code", "known_error": "In our tests on over 100 crystals, our DFT code's and VASP's mean charges of an element differed by 0.01 e in the median, and by about 0.3 e at most, in perchlorates, where our DFT code's match a calculation with all the electrons."}, "notes": ["A Bader charge is not an oxidation state: in a salt it's usually smaller, and in an alloy it also counts how the atoms share the space.", "Our own script averages the atoms' charges, and gives any maximum of the density on a bond between two like atoms of a non-metal or metalloid to those atoms.", "Electrons between the atoms, as in an electride, count as an atom's unless the density has a maximum there.", "The values leave out spin–orbit coupling."], "values": {"mean_charges_e": {"Ag": 0.42, "Te": 0.18, "Cl": -0.59}, "mean_basin_volumes_Å3": {"Ag": 23.0, "Te": 34.5, "Cl": 28.8}}, "structure": {"cell": {"a": 8.987, "b": 7.761, "c": 4.968, "beta": 94.73}, "sites": [["Ag", "4g", 0, 0.2368, 0], ["Te", "4i", 0.3925, 0, 0.2936], ["Cl", "4i", 0.1412, 0, 0.7764]], "relaxed_in": "r²SCAN+rVV10", "starting_structure": "a calculated one from the Alexandria database"}, "ground_state": {"method": "r²SCAN+rVV10", "program": "our DFT code", "energy_above_hull_meV_per_atom": 110, "magnetic_order": "none"}, "run_times": {"this_property": ["Our DFT code, r²SCAN+rVV10 single point with Bader charges (6 atoms, 605 k-points): 19 s on 16 vCPUs (Intel Xeon)."]}}